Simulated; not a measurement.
{"formula": "CoZr6N4", "space_group": "Cmcm", "property": "a calculation that gave no result", "of": {"calculation": "a calculation of field gradients", "settings": {"element": "Co", "spin_orbit": false}}, "method": {"name": "a calculation of field gradients, for the crystal as relaxed in r²SCAN", "program": "dft"}, "notes": ["The remaining notes are on the crystal's structure and ground state.", "r²SCAN can give a metal moments that are too large, or that the real one lacks, and can choose the wrong order."], "caution": "The crystal's structure or ground state is in some doubt; see the notes after the results.", "structure": {"cell": {"a": 3.264, "b": 10.962, "c": 17.109}, "sites": [["Co", "4c", 0, 0.1598, 0.25], ["Zr", "4a", 0, 0, 0], ["Zr", "4c", 0, 0.8389, 0.25], ["Zr", "8f", 0, 0.2748, 0.0805], ["Zr", "8f", 0, 0.4583, 0.6552], ["N", "8f", 0, 0.094, 0.6205], ["N", "8f", 0, 0.3627, 0.5394]], "relaxed_in": "r²SCAN", "starting_structure": "a calculated one from the Alexandria database"}, "ground_state": {"method": "r²SCAN", "program": "dft", "energy_above_hull_meV_per_atom": 0, "magnetic_order": "antiferromagnetic", "kind_of_order_is_decided_in_this_method": false}, "notes_on_the_results": {"notes": ["The electrons settled in another state when they were calculated again.", "The remaining notes are on the crystal's structure and ground state.", "The magnetic order is undecided, since the lowest states are too close to rank with confidence."]}, "run_times": {"this_calculation": ["r²SCAN single point with electric field gradients, 3 runs (22 atoms, 640 k-points, spin-polarised): 4.3 to 13 min each on 16 vCPUs (AMD EPYC), summing to 26 min."]}}